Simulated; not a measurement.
{"formula": "Cs2UTa3O12", "space_group": "R-3m", "property": "relaxed structure and formation energy", "method": {"name": "r²SCAN", "program": "dft", "known_error": "On compounds of Pa to Cm in our tests, with or without rVV10, it missed over 50 measured formation enthalpies by 0.07 to 0.08 eV per atom and 147 volumes by 2.2% on average. Its competing phases and elements may have used any of our builds. Put on one zero, their energies agreed within 0.13 meV per atom in nine of ten, but about one magnetic run in fifty ended in another state."}, "notes": ["A learned potential took the relaxation's first steps, and DFT finished it. No distortion of lower symmetry was looked for, except any that an order of spins or orbitals brings, so the crystal may be unstable against one.", "The values with spin–orbit coupling rest on a further run, with no atom moved and the spins started along c. All the others leave it out. With Pa to Cm we haven't tested the coupling's effect on the formation energy against measurement, and it can differ much between functionals and between programs.", "The hull is built from a list of measured and predicted phases of these elements, in the same method. Most of those were relaxed by a learned potential and then loosely by DFT, which in a few left the potential's cell as it was.", "In our tests the cohesive energies of 22 transition metals missed by 0.4 eV per atom on average, and a compound carries its elements' errors in proportion.", "In our tests the cohesive energies of Th to Cm missed by up to 1 eV per atom.", "The states at the Fermi level are averaged over about 0.1 eV.", "A label such as O1 counts that element's sites, in the structure's order.", "The formation energy is relative to bcc Cs, α-U, bcc Ta and O₂ molecules.", "Our list of phases has no other structure of this formula, so none was compared.", "Uranium has no stable isotope, so this crystal is radioactive.", "Without a U, r²SCAN can turn an insulating oxide or halide with moments into a metal.", "r²SCAN can give a metal moments that are too large, or that the real one lacks, and can choose the wrong order."], "caution": "Some of these results are doubtful; see the notes after them.", "values": {"formation_energy_eV_per_atom": -2.924, "energy_above_hull_meV_per_atom": 44, "cohesive_energy_eV_per_atom": 6.52, "band_gap_eV": 0.0, "states_at_fermi_level_per_eV_per_atom": 0.37, "unenhanced_sommerfeld_coefficient_mJ_per_K2_per_mol_of_atoms": 0.88, "density_g_per_cm3": 6.78, "volume_Å3_per_atom": 16.85, "magnetic_order": "ferromagnetic", "kind_of_order_is_decided_in_this_method": false, "net_moment_μB_per_formula_unit": 0.78, "formation_energy_with_spin_orbit_eV_per_atom": -2.941, "band_gap_with_spin_orbit_eV": 0.0, "states_at_fermi_level_with_spin_orbit_per_eV_per_atom": 0.43, "dimensions_of_bonding": 3, "is_polar": false, "nearest_neighbours_Å": {"Ta–O": 1.96, "U–O": 2.06, "Cs–O": 3.27}, "neighbours": {"Cs": "15 O at 3.27 to 3.76 Å [3 more O at 4.13 Å]", "U": "6 O at 2.06 Å [UO₆ octahedron]", "Ta": "6 O (4 at 1.96 and 2 at 2.00 Å) [TaO₆ octahedron]", "O1": "2 Ta at 1.96 Å (143° apart) and 2 Cs at 3.27 and 3.69 Å", "O2": "1 Ta at 2.00 Å, 1 U at 2.06 Å and 3 Cs (1 at 3.42 and 2 at 3.76 Å)"}, "shortest_distances_of_other_pairs_Å": {"Ta–Ta": 3.72, "U–Ta": 3.82}, "lowest_mixture_of_other_formulas": [{"formula": "CsUTaO6", "space_group": "Imma", "share_of_atoms": 0.5, "formation_energy_eV_per_atom": -3.094, "structure_is_from": "Alexandria"}, {"formula": "Cs3Ta5O14", "space_group": "Pbam", "share_of_atoms": 0.282, "formation_energy_eV_per_atom": -2.985, "structure_is_from": "the Materials Project"}, {"formula": "Cs4Ta11O30", "space_group": "R-3m", "share_of_atoms": 0.192, "formation_energy_eV_per_atom": -3.003, "structure_is_by_analogy": true}, {"formula": "O2", "space_group": "C2/m", "share_of_atoms": 0.026, "formation_energy_eV_per_atom": -0.028, "structure_is_from": "the Materials Project"}], "energy_above_that_mixture_meV_per_atom": 44}, "structure": {"cell": {"a": 7.446, "c": 18.948}, "sites": [["Cs", "6c", 0, 0, 0.3845], ["U", "3a", 0, 0, 0], ["Ta", "9d", 0.5, 0, 0.5], ["O", "18h", 0.1244, 0.8756, 0.184], ["O", "18h", 0.1291, 0.8709, 0.936]], "relaxed_in": "r²SCAN", "before_relaxation": {"source": "a calculated one from the Alexandria database", "space_group": "R-3m", "cell": {"a": 7.52, "c": 19.105}, "sites": [["Cs", "6c", 0, 0, 0.3836], ["U", "3a", 0, 0, 0], ["Ta", "9d", 0.5, 0, 0.5], ["O", "18h", 0.124, 0.876, 0.1841], ["O", "18h", 0.1285, 0.8715, 0.9359]]}}, "notes_on_the_results": {"notes": ["Through its 6 O, U shares corners with 6 Ta. Through its 6 O, Ta shares corners with 2 U and 4 Ta (Ta–O–Ta 143°). That count leaves out Cs.", "The magnetic order is undecided, since the lowest states are too close to rank with confidence.", "Its Fermi level lies about 0.3 eV below a gap of about 1.9 eV, with 1 hole between them for every 18 atoms."]}, "run_times": {"relaxation_and_ground_state": ["The learned potential PET-OMat, first guess at the structure, which DFT may not use (18 atoms): 9 s on 4 vCPUs (Intel Xeon).", "r²SCAN single point, 3 runs (18 atoms): from 14 s (4×4×4 k-mesh, light settings) to 24 s (4×4×4 k-mesh, spin-polarised, light settings) on 4 vCPUs (Intel Xeon), summing to 56 s.", "r²SCAN single point, 7 runs: from 5 s (18 atoms, 7×7×7 k-mesh) to 62 s (36 atoms, 32 k-points, spin-polarised, light settings) on 16 vCPUs, summing to 3.9 min.", "r²SCAN relaxation (18 atoms, 5×5×5 k-mesh, spin-polarised, 6 steps): 88 s on 16 vCPUs (Intel Xeon).", "r²SCAN single point with band energies, 2 runs (18 atoms, 7×7×7 k-mesh, spin-polarised): 23 s (bands at 18 k-points) and 34 s (bands at 101 k-points) on 16 vCPUs (Intel Xeon).", "r²SCAN single point with density of states (18 atoms, 4×4×4 k-mesh, 8×8×8 k-mesh for the density of states, spin-polarised): 9 s on 16 vCPUs (AMD EPYC).", "r²SCAN+SOC single point with density of states (18 atoms, 4×4×4 k-mesh, 8×8×8 k-mesh for the density of states): 26 s on 16 vCPUs (AMD EPYC).", "Together these used 1.9 vCPU-hours."]}}